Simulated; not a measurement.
{"title": "In(CH₃)₂* + H* → InCH₃* + CH₄(g), at two bonded surface atoms (In–H and N–In(CH₃)₂) on InN(10-10)", "sort": "elimination from an adsorbed fragment", "process": "epitaxy on InN from the vapour, or its doping, pretreatment or contamination", "equation": "In(CH₃)₂* + H* → InCH₃* + CH₄(g)", "surface": "InN(10-10): the unreconstructed m-plane. It is clean but for the reacting site. The site is two bonded surface atoms (In and N), of which the first bears H and the second In(CH₃)₂. In the equation, * marks a group on the surface.", "series": [{"series": "elimination from an adsorbed fragment, as the crystal changes (reaction: In(CH₃)₂* + H* → InCH₃* + CH₄(g); face: (10-10); cover of the other sites: none; site: two bonded surface atoms; group's atom: the anion)", "what_changes": "the crystal", "here": "InN, at two bonded surface atoms (In–H and N–In(CH₃)₂)"}, {"series": "elimination from an adsorbed fragment, as the reaction changes (crystal: InN; face: (10-10); cover of the other sites: none; site: two bonded surface atoms; group's atom: the anion)", "what_changes": "the reaction", "here": "In(CH₃)₂* + H* → InCH₃* + CH₄(g), at two bonded surface atoms (In–H and N–In(CH₃)₂)"}], "method": {"slab": "The slab has 6 atomic layers, and was built at the bulk's r²SCAN+rVV10 lattice constants. Its lowest two layers are held, as is the underside's ending of H. The top's reconstruction and cover were chosen, and weren't tested against others. For this record DFT relaxed all but the 48 held atoms of the slab's 122 (In₄₉C₂H₂₃N₄₈), in a periodic cell of 14.15 by 11.41 Å at 90° (1.61 nm²) that is 25 Å high.", "dft": "Plane-wave PAW DFT in our DFT code, with a cutoff of 510 eV (around which the plane waves fade out), a 2×2 mesh of k-points shifted from Γ by 0.5 and 0.5 of a step, Gaussian smearing of 0.02 eV and a dipole correction. Each gas is one molecule in a box, at the same cutoff. Structures were converged on r²SCAN+rVV10's own forces, to 0.03 eV/Å unless a doubt says otherwise, by our optimiser, in which a learned potential only chooses the next point. Each energy is then a single point with a search for lower electronic states, magnetic ones included. The values in HSE06-D3(BJ), rev-vdW-DF2 and RPBE are such single points on r²SCAN+rVV10's structures, and not those methods' own minima or saddles. RPBE has no dispersion term, so can put a state that dispersion binds, as it does a large adsorbed molecule, far too high.", "search": "Paths were searched with the potential PET-MAD (PET-MAD-S 1.6, learned from r²SCAN without spin), with D3(BJ) added. From 2 choices of reacting atoms it relaxed 112 poses with the bonds half made, tried to climb from 16 of them to saddles, and drove the bonds from 10 other starts, and found 10 paths, repeats included. 2 of the lowest paths were then tried in DFT. The record gives one that runs downhill from the gas if there is one, and otherwise the lowest, preferring those without side reactions. Each saddle has a negative curvature in DFT, and was followed down on both sides. A lower path, or another reaction altogether, may exist.", "zero_point_terms": "They are harmonic, from the vibrations of 14 atoms at and around the reacting bonds, with all the others held. Each is for r²SCAN+rVV10's own states, and needn't suit a method whose value is between others."}, "known_errors": ["This sort of step hasn't been checked against measurements. Where 17 of our saddles' energies from the gas were set against experiments, mostly for small molecules on silicon and metals, r²SCAN+rVV10 was off by 0.38 eV on average (70% of their mean size), and too low in 16. On the same structures the error was 0.30 eV (55%) in rev-vdW-DF2, 0.28 eV (51%) in RPBE.", "In 94 random steps of this kind, a second search with two to four times the tries found a path more than 0.1 eV lower, or one with no barrier, in 6, where barriers averaged 1.0 eV. Six slower ones hadn't ended, and neither search can find a mechanism that wasn't among its routes.", "On our structures, mostly of non-metals, VASP's single points repeated 133 of r²SCAN+rVV10's barriers to 0.008 eV on average (1% of their mean size), and 159 reaction energies to 0.012 eV (1%). A finer k-mesh moved such values by under 0.01 eV on average (under 1%), and by 0.17 eV at most.", "Energies are electronic ones, extrapolated to no smearing, with no zero-point, thermal or entropy terms and no spin–orbit coupling. They hold for this slab and coverage, and the slab's size wasn't varied for this case."], "doubts": ["Some of these results are doubtful; see the notes after them."], "reacting_bonds": {"site_and_mechanism": "the group's CH₃ leaves with the other site's H", "bonds_to_form": ["C119–H113"], "bonds_to_break": ["In114–C119", "In2–H113"]}, "outcome": "One saddle was found on the path.", "values": [{"quantity": "barrier", "definition": "The energy of the saddle less that of the surface before the step.", "eV": null}, {"quantity": "reverse barrier", "definition": "The energy of the saddle less that of the path's end.", "eV": null}, {"quantity": "reaction energy", "definition": "The energy of the products apart less that of the surface before the step. It's negative where the step releases energy. The surface after was relaxed from this path's end, and may not be in its lowest form.", "eV": {"r²SCAN+rVV10": 0.11, "HSE06-D3(BJ)": 0.16, "rev-vdW-DF2": -0.15, "RPBE": -0.6}, "agreement": "The slab's 3 methods with dispersion disagree on the sign, and span 0.31 eV, or 282% of r²SCAN+rVV10's value. RPBE, without dispersion, has the opposite sign to r²SCAN+rVV10.", "zero_point_term_to_add_eV": {"r²SCAN+rVV10": 0.08}}, {"quantity": "reaction energy to the lowest product found", "definition": "The same equation's energy, to the lowest product of a separate search over sites and conformers, which a learned potential proposed and DFT relaxed. No path to that product was calculated. This case's series take this value. Its route or site, before it relaxed: the group's CH₃ leaves with the other site's H. In it In2 is bonded to N6, N22 and N23; In114 is bonded to C115, N6 and In10.", "eV": {"r²SCAN+rVV10": -0.32, "HSE06-D3(BJ)": -0.35, "rev-vdW-DF2": -0.57, "RPBE": -1.09}, "agreement": "The slab's 3 methods with dispersion agree on the sign, and span 0.25 eV, or 78% of r²SCAN+rVV10's value. RPBE, without dispersion, has the same sign as r²SCAN+rVV10."}, {"quantity": "reaction energy before anything leaves", "definition": "The energy of the path's end less that of the surface before the step.", "eV": {"r²SCAN+rVV10": -0.16, "HSE06-D3(BJ)": -0.13, "rev-vdW-DF2": -0.34, "RPBE": -0.48}, "agreement": "The slab's 3 methods with dispersion agree on the sign, and span 0.21 eV, or 131% of r²SCAN+rVV10's value. RPBE, without dispersion, has the same sign as r²SCAN+rVV10.", "zero_point_term_to_add_eV": {"r²SCAN+rVV10": 0.12}}, {"quantity": "desorption energy of what leaves", "definition": "The energy of the products apart less that of the path's end. It includes the surface's relaxation afterwards, and no barrier to it was searched for.", "eV": {"r²SCAN+rVV10": 0.27, "HSE06-D3(BJ)": 0.29, "rev-vdW-DF2": 0.19, "RPBE": -0.12}, "agreement": "The slab's 3 methods with dispersion agree on the sign, and span 0.10 eV, or 37% of r²SCAN+rVV10's value. RPBE, without dispersion, has the opposite sign to r²SCAN+rVV10.", "zero_point_term_to_add_eV": {"r²SCAN+rVV10": -0.04}}], "notes": ["No rate is given, since the barrier or the vibrations that were calculated don't support one."], "states": {"about": "All of these are r²SCAN+rVV10's, unless a key names another method. An atom's number is its place in the cell, and a bonded neighbour is any atom within about 1.3 times the sum of the covalent radii, which at a saddle can be a mere contact. Energies count from the surface before the step, with any arriving gas far away. An imaginary wavenumber is from DFT's curvature along a direction that the optimiser's model gave, so its size is a lower limit. Stiff vibrations are the harmonic ones above 1300 cm⁻¹, of the atoms around the reacting bonds alone. A slab's gap and edges are those of the whole thin slab at its k-points, surface states and underside included, so they aren't the material's own. Those points omit Γ, so they can overstate even the slab's gap, and serve only to compare states. Where a molecule has no bound empty level, its LUMO is a state of its box. The dipole is the whole cell's, and is positive where its positive end is on top.", "in_order": [{"state": "the surface before the step", "is": "a minimum", "energy_eV": 0.0, "lengths_Å": {"C119–H113": 3.05, "In114–C119": 2.17, "In2–H113": 1.73}, "bonded_neighbours_Å": {"In2": "H113 1.73, N6 2.18, N22 2.19, N23 2.20", "H113": "In2 1.73", "In114": "C119 2.17, C115 2.18, N6 2.29, N7 2.36", "C119": "H120 1.09, H122 1.09, H121 1.10, In114 2.17"}, "bader_charges_e": {"In2": 1.41, "H113": -0.35, "In114": 1.36, "C119": -0.37}, "gap_eV": {"r²SCAN+rVV10": 1.17, "HSE06-D3(BJ)": 1.8}, "band_edges_from_the_vacuum_eV": {"r²SCAN+rVV10": {"highest_filled": -5.29, "lowest_empty": -4.12}, "HSE06-D3(BJ)": {"highest_filled": -5.68, "lowest_empty": -3.87}}, "dipole_e_Å": 0.57}, {"state": "the path's start", "is": "a minimum", "energy_eV": 0.0, "lengths_Å": {"C119–H113": 3.05, "In114–C119": 2.17, "In2–H113": 1.73}}, {"state": "the saddle", "is": "a saddle", "energy_eV": 1.64, "lengths_Å": {"C119–H113": 1.51, "In114–C119": 2.39, "In2–H113": 1.99}, "angles_deg": {"In114–C119–H113": 68, "In2–H113–C119": 170}, "imaginary_wavenumber_per_cm": 1280, "bonded_neighbours_Å": {"In2": "H113 1.99, N22 2.19, N23 2.25, N6 2.27", "H113": "In2 1.99", "In114": "C115 2.16, C119 2.39, N6 2.19, N7 2.28", "C119": "H120 1.09, H121 1.09, H122 1.11, In114 2.39"}, "bader_charges_e": {"In2": 1.05, "H113": -0.04, "In114": 1.43, "C119": -0.36}, "gap_eV": {"r²SCAN+rVV10": 0.52, "HSE06-D3(BJ)": 0.78}, "dipole_e_Å": 0.82}, {"state": "the path's end", "is": "a minimum", "energy_eV": -0.16, "lengths_Å": {"C119–H113": 1.09, "In114–C119": 4.98, "In2–H113": 5.2}, "bonded_neighbours_Å": {"In2": "N22 2.16, N23 2.16, N6 2.17", "H113": "C119 1.09", "In114": "C115 2.17, N6 2.29, N7 2.40", "C119": "H120 1.09, H113 1.09, H122 1.09, H121 1.09"}, "bader_charges_e": {"In2": 1.2, "H113": 0.0, "In114": 0.9, "C119": -0.03}, "gap_eV": {"r²SCAN+rVV10": 0.7, "HSE06-D3(BJ)": 1.01}, "dipole_e_Å": 0.74}, {"state": "the surface after the step", "is": "a minimum", "stiff_vibrations_per_cm": [1429, 1445, 2999, 3104, 3146], "bonded_neighbours_Å": {"In2": "N22 2.16, N23 2.16, N6 2.17", "In114": "C115 2.17, N6 2.30, N7 2.40"}, "bader_charges_e": {"In2": 1.21, "In114": 0.9}, "gap_eV": {"r²SCAN+rVV10": 0.7, "HSE06-D3(BJ)": 1.01}, "band_edges_from_the_vacuum_eV": {"r²SCAN+rVV10": {"highest_filled": -4.7, "lowest_empty": -4.0}, "HSE06-D3(BJ)": {"highest_filled": -4.78, "lowest_empty": -3.77}}, "dipole_e_Å": 0.65}, {"state": "the leaving gas", "is": "a molecule of CH₄", "lengths_Å": {"C119–H113": 1.09}, "bonded_neighbours_Å": {"H113": "C119 1.09", "C119": "H120 1.09, H122 1.09, H121 1.09, H113 1.09"}, "bader_charges_e": {"H113": -0.01, "C119": 0.02}, "homo_lumo_gap_eV": {"r²SCAN+rVV10": 9.73, "HSE06-D3(BJ)": 10.18}}]}, "structures": {"about": "Positions in Å of the reacting groups and the atoms that hold them, with the vacuum along +z. The slab is periodic in its plane, so two bonded atoms may be printed a cell apart. The minima and saddles are r²SCAN+rVV10's.", "the path's start": "In2 5.28 2.81 14.97; N6 5.49 4.97 14.89; N7 8.70 5.05 14.86; N22 3.56 2.15 13.78; N23 7.02 2.15 13.79; H113 5.09 2.17 16.57; In114 7.06 5.27 16.53; C115 6.83 7.32 17.26; C119 7.59 3.51 17.68; H120 6.87 3.30 18.48; H121 7.65 2.60 17.08; H122 8.57 3.69 18.13", "the saddle": "In2 5.30 2.77 15.07; N6 5.48 5.03 14.87; N7 8.65 5.02 14.90; N22 3.60 2.15 13.83; N23 7.01 2.15 13.75; H113 6.32 3.14 16.74; In114 6.99 5.33 16.43; C115 7.06 7.06 17.73; C119 7.31 3.42 17.84; H120 6.58 3.21 18.62; H121 7.83 2.49 17.57; H122 8.08 4.08 18.28", "the path's end": "In2 5.40 2.87 14.85; N6 5.42 5.04 14.82; N7 8.68 4.97 14.90; N22 3.61 2.15 13.86; N23 7.05 2.10 13.69; H113 9.89 1.40 17.01; In114 6.92 4.71 16.52; C115 7.08 6.40 17.87; C119 10.87 1.79 17.30; H120 11.01 1.66 18.37; H121 11.63 1.20 16.77; H122 10.95 2.85 17.06"}, "notes_on_the_results": {"doubts": ["As relaxed, the surface differs from the surface as it was built and described: it has gained 1 N–In bond.", "The search met a form of the surface 0.17 eV below the one that it began from, and energies count from the lower. A state that doesn't share that form may be too high by about as much.", "Another proposed path, which might be lower, came to nothing in DFT. A fragment took another site first."]}, "run_times": ["relaxations with the learned potential PET-MAD and D3(BJ) (122 atoms): 35 s on 8 vCPUs (Intel Xeon).", "search for the step's paths with the learned potential PET-MAD and D3(BJ) (122 atoms): 2,098 s on 16 vCPUs (AMD EPYC).", "r²SCAN+rVV10 relaxation in our DFT code, with the learned potential PET-MAD choosing the steps, 4 runs (117 to 122 atoms): 126 to 295 s each on 16 vCPUs (AMD EPYC, Intel Xeon).", "r²SCAN+rVV10 single point in our DFT code, with a search for lower electronic states, 9 runs (117 to 122 atoms): 232 to 1,513 s each on 16 vCPUs (AMD EPYC, Intel Xeon, Intel Xeon Platinum 8259CL).", "r²SCAN+rVV10 search for saddles and their ends in our DFT code, with the learned potential PET-MAD choosing the steps (122 atoms): 19,478 s on 16 vCPUs (Intel Xeon).", "search for the lowest product with the learned potential PET-MAD and D3(BJ) (122 atoms): 174 s on 16 vCPUs (Intel Xeon).", "r²SCAN+rVV10 relaxation of a molecule in our DFT code, with the learned potential PET-MAD choosing the steps (5 atoms): 26 s on 8 vCPUs (Intel Xeon).", "r²SCAN+rVV10 single point of a molecule in our DFT code, with a search for lower electronic states (5 atoms): 23 s on 8 vCPUs (AMD EPYC).", "rev-vdW-DF2 single point in our DFT code, with a search for lower electronic states, 2 runs (117 to 122 atoms): 135 to 160 s each on 16 vCPUs (AMD EPYC).", "RPBE single point in our DFT code, with a search for lower electronic states, 2 runs (117 to 122 atoms): 126 to 197 s each on 16 vCPUs (AMD EPYC, Intel Xeon).", "HSE06-D3(BJ) single point in our DFT code, with a search for lower electronic states (117 atoms): 29 s on one H100.", "rev-vdW-DF2 single point of a molecule in our DFT code, with a search for lower electronic states (5 atoms): 21 s on 8 vCPUs (Intel Xeon).", "RPBE single point of a molecule in our DFT code, with a search for lower electronic states (5 atoms): 13 s on 8 vCPUs (Intel Xeon).", "HSE06-D3(BJ) single point of a molecule in our DFT code, with a search for lower electronic states (5 atoms): 22 s on 8 vCPUs (Intel Xeon).", "HSE06-D3(BJ) single point in our DFT code, with a search for lower electronic states (122 atoms): 1,442 s on 16 vCPUs (Intel Xeon).", "rev-vdW-DF2 single points on 3 structures in our DFT code, with a search for lower electronic states (122 atoms): 432 s on 16 vCPUs (AMD EPYC).", "RPBE single points on 3 structures in our DFT code, with a search for lower electronic states (122 atoms): 370 s on 16 vCPUs (AMD EPYC).", "HSE06-D3(BJ) single points on 3 structures in our DFT code, with a search for lower electronic states (122 atoms): 98 s on one H100.", "r²SCAN+rVV10 force constants by finite differences in our DFT code, 4 runs (117 to 122 atoms): 1,322 to 2,379 s each on 16 vCPUs (AMD EPYC, Intel Xeon).", "r²SCAN+rVV10 force constants by finite differences in our DFT code (5 atoms): 99 s on 8 vCPUs (Intel Xeon)."]}